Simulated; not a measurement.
{"formula": "BaSrAuBi", "space_group": "F-43m", "property": "Mössbauer parameters", "of": {"nucleus": "197Au"}, "method": {"name": "r²SCAN+rVV10", "program": "dft", "known_error": "In our tests on ten salts, and no alloy, its splittings missed the measured ones by 0.4 mm/s on average, and by as much where they were small."}, "notes": ["The parameters are for atoms at rest. They are calculated with harder PAW data than usual. Velocities are for the γ ray of 77.3 keV.", "The line was fitted to shifts from −1.47 to +2.45 mm/s, so one outside that range may be further off.", "The values leave out spin–orbit coupling.", "The remaining notes are on the crystal's structure and ground state.", "Without spin–orbit coupling, the gap in r²SCAN+rVV10 of a compound of Pb, Bi or Po can be far wider than the real one, as it is in PbTe and Bi₂Te₃.", "With spin–orbit coupling a gap in r²SCAN+rVV10 is usually too narrow, so it needn't be nearer the real one than the gap without."], "values": {"sites": {"Au": {"isomer_shift_mm_per_s": null, "quadrupole_splitting_mm_per_s": 0}}}, "structure": {"cell": {"a": 8.105}, "sites": [["Ba", "4a", 0, 0, 0], ["Sr", "4b", 0.5, 0.5, 0.5], ["Au", "4c", 0.25, 0.25, 0.25], ["Bi", "4d", 0.75, 0.75, 0.75]], "relaxed_in": "r²SCAN+rVV10", "starting_structure": "a calculated one from the Alexandria database"}, "ground_state": {"method": "r²SCAN+rVV10", "program": "dft", "energy_above_hull_meV_per_atom": 44, "magnetic_order": "none"}, "notes_on_the_results": {"notes": ["At Au the isomer shift comes out as +7.55 mm/s.", "By Löwdin's projections, Au's d orbitals hold 9.77 electrons. These counts move charge from anions to cations, so they compare only between sites with like neighbours, and to about 0.03 electron.", "The isomer shift is against a source in Pt, from the density at the nucleus by a straight line that is fitted to the measured shifts of 12 sites. It misses those by nearly a fifth of their range, so the shift isn't given as a value."]}, "run_times": {"this_property": ["r²SCAN+rVV10 single point with electric field gradients (4 atoms, 7×7×7 k-mesh, 800 eV cutoff): 25 s on 4 vCPUs (AMD EPYC).", "r²SCAN+rVV10 single point (4 atoms, 7×7×7 k-mesh): 11 s on 4 vCPUs (AMD EPYC).", "Together these used 2.4 vCPU-minutes."]}}